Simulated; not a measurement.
{"film": "amorphous In–W–Zn oxide (In:W:Zn = 3:1:2)", "defect": "one added H", "series": "Added H atoms in amorphous In–W–Zn oxide (In:W:Zn = 3:1:2), from site to site", "method": "Plane-wave PAW DFT in our DFT code, at the one k-point (¼, ¼, ¼) and at the film's own fixed lattice. r²SCAN found the structures, with the middle of a smooth cutoff at 330 eV in the searches and then at 540 eV. HSE06, DD-PBE0 and HISS are single points at those structures, at 510 eV. DD-PBE0 has 1/ε∞ = 0.254 of exact exchange, by the film's calculated ε∞, and HISS is a double range-separated hybrid. An even number of electrons was relaxed without spin, and then tested for a lower magnetic state in r²SCAN, but in the hybrids' single points only at saddles with a narrow gap, and where W has about a fifth or more of r²SCAN's highest filled level. \"HSE06, relaxed\" is no single point, but has each structure converged again in HSE06. At each charge DFT relaxed starting structures about the site, and for a full shell that stayed there a learned potential proposed more. The lowest form at the site was taken, which needn't be the lowest in the cell. Where hops were searched, it then settled, step by step, into any lower minimum that it reaches with its electrons kept, either over less than 0.2 eV or, if that minimum is no hop away, by a way no higher than its lowest hop. Values are for the settled form unless they say otherwise. No search was made for single electrons on one or two W ions, which r²SCAN may not hold. H was searched throughout one sphere, of radius 3.5 Å about an O, so its forms lie at different places. At +1 it's a hydroxyl. At −1 it was searched as H⁻ on metal, and separately as a hydroxyl beside two electrons that metals trap within 4.2 Å of the H, and a level takes the lower of those in each method unless it says otherwise. That second search mostly began by drawing two metals together as the O between them made way, or by making room for a lone pair on any Sn, Sb or Ge. It had no learned potential, hops or settling, so how fast its form arises is unknown, and charge 0 wasn't started from it. A hop moves an O or H by over 1.5 Å to another site, or changes what an H is bonded to. It keeps any trapped electrons at every minimum and saddle on its way, and in r²SCAN has a barrier back of at least 0.15 eV. Its barrier is r²SCAN's highest saddle over the start, with no zero-point energy or correction for images. Where it has several, those within 0.1 eV of that one were tested too, and some lower ones, as where its prefactor is large. Its rate adds the waiting time over any of them that lengthens the wait by a quarter or more in some method. An untested one may still be the slowest. A rate is along that one way, and counts no time in any minimum but the start. A hop's end may fall further. A single hop may be undone, so these aren't the activation energies of diffusion. Climbing-image nudged elastic bands (NEBs) ran towards the likeliest neighbouring minima. A saddle was sought at each hump, and any that converged was relaxed down both sides, until saddles, or NEBs with no hump, joined the two ends, or a few rounds had run. The lowest hops found are given, with each sort of end in turn. Rates are from harmonic transition-state theory with quantum modes and no thermal expansion, times Skodje and Truhlar's tunnelling factor for a parabolic barrier. A prefactor is one saddle's rate divided by exp(−barrier/kT), so it includes the zero-point energy, which the barrier leaves out. Every method's rate has r²SCAN's prefactor, in which any other mode within 15 cm⁻¹ of zero counts as 15. The modes are the whole cell's, at the lower cutoff. Structures and charges are r²SCAN's. A metal counts as bonded to O and to H within 2.65 and 2.45 Å for In, 2.55 and 2.25 Å for W and 2.5 and 2.25 Å for Zn. A bond to O is broken or made if it passes that by 0.15 Å on both sides. Coordinates are in Å from the O, the vacant site, the H or the middle of two H.", "film's_making": "The film is modelled by 6 cubic and periodic cells of 155 atoms, with no surface and no hydrogen of their own. They're fully oxidised (In at +3, W at +6, Zn at +2), so no cation dopes them, and they have no carriers. A learned potential cooled each from a melt, at 30 K/ps from 1,900 to 700 K, at no pressure. Its cations began mixed at random, and cells so small can't show whether they would separate. r²SCAN relaxed the cells to zero pressure, though a cube keeps a shear stress, mostly of 1 to 2 GPa, and aged them: it put a vacancy (neutral, and +2) or a proton at each O, or a hydride beside each metal atom, relaxed, undid that and relaxed again, and kept forms that were over 0.04 eV lower with no O–O or metal–metal bond. A wider search can still find lower ones. A sputtered or ALD film isn't made so, and its structure may differ.", "known_errors": "A random sample of defects was repeated, across some tens of amorphous oxides of In or Sn with various other cations. At the same structures, 55 r²SCAN barriers differed in VASP by 0.04 eV (root mean square; 5% of their mean). Against the RPA at the same structures, 227 barriers differed by 14% of their mean in r²SCAN, 8% in HSE06, 7% in DD-PBE0 and 18% in HISS (root mean squares). On average r²SCAN's were 7% lower, and HISS's 7% higher. The following tests are of the same methods in amorphous In–Ga–Zn oxides, and not in this film. At 34 sites r²SCAN's search was repeated with twice the effort and another seed. Of their 50 lowest barriers, 37 stayed within 0.05 eV. The rest moved by a median of 24%, and three several-fold, mostly as the defect began in another form. At the full cutoff and with opposite finite differences, 12 hops' r²SCAN prefactors moved by 0.08 of a decade (root mean square; 20%), but the harmonic approximation itself wasn't tested. Converged again in cells eight times as large, in r²SCAN at the lower cutoff, 61 barriers moved by 0.10 eV (root mean square; 12% of their mean), and most where the defect rearranges the film widely. Nine more had saddles whose filled level lay over r²SCAN's conduction edge or within 0.3 eV of it, and at least four of those ionised. Even with their electrons kept at the defect, the nine fell by 25% on average (17% in HSE06 at those structures), and two by over 75%. ", "lab_check": "Nothing that this method gives for defects in this film has been checked against measurements. Against six measured amorphous oxides with Sn or Mg, HSE06's gaps were on average 31% too narrow, and HISS's and DD-PBE0's 12 and 15% off (root mean squares). What follows is of the same method in oxides of In, Ga and Zn alone. We found no measurement of single hops in a film, or of H⁻'s, so only H⁺'s long-range diffusion was tested. For H⁺ in crystalline In₂O₃, HSE06's diffusivity at 450 °C was 6 times the measured one, within our bar of 30 times, but its activation energy was 44% (0.21 eV) too high, which misses our bar of 25%. In amorphous InGaZnO₄, HSE06's diffusivity (a geometric mean of eight cells) was off from four measured ones by a factor of 12 (from the logarithms' root mean square), within the bar of 30, being about 12 times too low at 100 °C and 19 times too high at 400. Its activation energy was 54% (0.44 eV) over the slope through those four, which misses the bar of 25%, and the other methods' were 46 to 68% over. The search was widened after the first comparison, in which HSE06 had a factor of 14 and 61%. The four are from one study, by way of a later paper's figure, of films rich in H whose ratio we took to be 1:1:1, and don't lie on one line: deuterium's slope up to 200 °C is 0.89 eV, and H's from 300 °C is 1.29. In crystalline ZnO, where we set no bar as measured slopes disagree, HSE06's diffusivity at 300 °C was about 85 times two measured ones, which traps may lower. Models of films' anneals and transistors' drift that were built on like calculations have missed their tests against measurements.", "cell": {"atoms": "In30 W10 Zn20 O95", "side_Å": 12.56, "film's_density_g/cm³": 6.67}, "site": "cell 5, site 118, an O that was chosen at random, apart from its cell's others", "charges": [{"charge": "+1", "start": {"hydrogen_is": "a hydroxyl", "hydrogen": [{"nearest_O_Å": 0.97, "next_O_Å": 2.01, "between_those_O_Å": 2.89, "nearest_O's_metals": "Zn at 1.97 Å (4 O), In at 2.11 Å (4 O)", "Bader_charge_e": 0.6}]}, "search": "34 relaxations at neighbouring places, 32 NEBs and 36 saddles", "hops": [{"hop": "the proton moves to another O", "saddles_on_the_way": 1, "H_moves_Å": [3.88], "film's_change": {"furthest_move": "O by 0.58 Å", "move_over_0.5_Å": "1 O and 1 In", "bonds_made": "3 In–O"}, "saddle": {"its_unstable_mode_moves_most": "H", "hydrogen": [{"nearest_O_Å": 1.164, "next_O_Å": 1.29, "between_those_O_Å": 2.38, "nearest_O's_metals": "Zn at 1.95 Å (4 O), In at 2.10 Å (5 O), In at 2.54 Å (6 O)", "Bader_charge_e": 0.58}], "atoms_within_3.5_Å_of_the_moving_H_xyz": "H 0.00 0.00 0.00; O 0.82 -0.49 -0.66; O -0.70 0.05 1.08; In 0.63 -1.71 1.04; Zn -0.36 -0.56 -2.21; In 1.46 1.96 -0.86; O -0.03 1.40 -2.31; In -0.20 1.79 2.18; O 1.91 1.70 1.32; O -0.15 2.90 0.07; O -2.18 -0.96 -1.66; Zn -1.49 2.34 -1.26; O -2.86 1.55 -0.18; In -2.87 0.42 1.52; O 2.51 -1.39 1.85", "imaginary_wavenumber_cm⁻¹": 796}, "end": {"hydrogen_is": "a hydroxyl", "hydrogen": [{"nearest_O_Å": 0.976, "next_O_Å": 1.97, "between_those_O_Å": 2.7, "nearest_O's_metals": "In at 2.17 Å (6 O), In at 2.19 Å (5 O), In at 2.61 Å (6 O)", "Bader_charge_e": 0.59}]}, "end_over_the_start_eV": {"r²SCAN": 0.05, "HSE06": 0.19, "DD-PBE0": 0.19, "HISS": 0.29, "HSE06, relaxed": 0.2}, "barrier_eV": {"r²SCAN": 0.85, "HSE06": 0.91, "DD-PBE0": 0.92, "HISS": 0.98, "HSE06, relaxed": 0.91}, "barrier's_range_across_methods": {"eV": 0.14, "percent_of_their_mean": 15}, "zero-point_change_eV": -0.1, "rates": {"100 °C": {"prefactor_THz": 99.0, "log10_of_the_rate_per_second": {"r²SCAN": 2.5, "HSE06": 1.7, "DD-PBE0": 1.6, "HISS": 0.7, "HSE06, relaxed": 1.7}, "range_in_decades": 1.8, "H's_rate_over_D's": 4.0}, "250 °C": {"prefactor_THz": 34.0, "log10_of_the_rate_per_second": {"r²SCAN": 5.4, "HSE06": 4.7, "DD-PBE0": 4.7, "HISS": 4.1, "HSE06, relaxed": 4.7}, "range_in_decades": 1.3, "H's_rate_over_D's": 2.7}, "400 °C": {"prefactor_THz": 19.0, "log10_of_the_rate_per_second": {"r²SCAN": 6.9, "HSE06": 6.5, "DD-PBE0": 6.4, "HISS": 5.9, "HSE06, relaxed": 6.4}, "range_in_decades": 1.0, "H's_rate_over_D's": 2.3}}}, {"hop": "the proton moves to another O", "saddles_on_the_way": 2, "at_the_highest": "a rearrangement on the way", "H_moves_Å": [2.37], "film's_change": {"furthest_move": "Zn by 1.26 Å", "move_over_0.5_Å": "3 Zn, 6 O, 1 W and 2 In", "bonds_broken": "3 In–O, 2 W–O and 3 Zn–O", "bonds_made": "5 In–O, 1 W–O and 3 Zn–O"}, "saddle": {"its_unstable_mode_moves_most": "H", "hydrogen": [{"nearest_O_Å": 0.989, "next_O_Å": 1.73, "between_those_O_Å": 2.59, "nearest_O's_metals": "Zn at 1.94 Å (4 O), In at 2.13 Å (5 O)", "Bader_charge_e": 0.57}], "atoms_within_3.5_Å_of_the_moving_H_xyz": "H 0.00 0.00 0.00; O 0.77 -0.57 -0.25; O -0.64 1.02 1.24; Zn 0.01 -0.08 -1.97; In 0.87 -0.36 1.86; O -1.91 -0.14 -1.33; Zn -1.04 2.33 -0.53; O 0.43 1.86 -1.78; O -2.31 -2.41 0.13; O 0.43 -3.37 0.12", "imaginary_wavenumber_cm⁻¹": 206}, "end": {"hydrogen_is": "a hydroxyl", "hydrogen": [{"nearest_O_Å": 0.974, "next_O_Å": 2.37, "between_those_O_Å": 2.97, "nearest_O's_metals": "Zn at 2.04 Å (5 O), Zn at 2.10 Å (4 O), Zn at 2.38 Å (5 O), In at 2.42 Å (6 O)", "Bader_charge_e": 0.56}]}, "end_over_the_start_eV": {"r²SCAN": 1.1, "HSE06": 1.26, "DD-PBE0": 1.26, "HISS": 1.45, "HSE06, relaxed": 1.27}, "barrier_eV": {"r²SCAN": 1.48, "HSE06": 1.51, "DD-PBE0": 1.51, "HISS": 1.59, "HSE06, relaxed": 1.53}, "barrier's_range_across_methods": {"eV": 0.1, "percent_of_their_mean": 7}, "zero-point_change_eV": 0.02, "rates": {"100 °C": {"prefactor_THz": 1.2, "log10_of_the_rate_per_second": {"r²SCAN": -8.0, "HSE06": -8.3, "DD-PBE0": -8.3, "HISS": -9.4, "HSE06, relaxed": -8.6}, "range_in_decades": 1.4, "H's_rate_over_D's": 1.1}, "250 °C": {"prefactor_THz": 1.4, "log10_of_the_rate_per_second": {"r²SCAN": -2.1, "HSE06": -2.4, "DD-PBE0": -2.4, "HISS": -3.1, "HSE06, relaxed": -2.6}, "range_in_decades": 1.0, "H's_rate_over_D's": 1.2}, "400 °C": {"prefactor_THz": 1.5, "log10_of_the_rate_per_second": {"r²SCAN": 1.1, "HSE06": 0.9, "DD-PBE0": 0.9, "HISS": 0.3, "HSE06, relaxed": 0.7}, "range_in_decades": 0.8, "H's_rate_over_D's": 1.2}}}, {"hop": "the proton moves to another O", "saddles_on_the_way": 3, "H_moves_Å": [1.77], "film's_change": {"furthest_move": "O by 1.17 Å", "move_over_0.5_Å": "7 O, 3 Zn, 1 W and 3 In", "bonds_broken": "3 In–O, 2 W–O and 3 Zn–O", "bonds_made": "5 In–O, 1 W–O and 4 Zn–O"}, "saddle": {"its_unstable_mode_moves_most": "H", "hydrogen": [{"nearest_O_Å": 1.205, "next_O_Å": 1.28, "between_those_O_Å": 2.4, "nearest_O's_metals": "Zn at 1.97 Å (4 O), In at 2.21 Å (5 O), W at 2.24 Å (5 O)", "Bader_charge_e": 0.6}], "atoms_within_3.5_Å_of_the_moving_H_xyz": "H 0.00 0.00 0.00; O -0.88 -0.23 -0.79; O 0.40 0.23 1.19; In -1.76 0.14 1.20; O 1.00 -2.16 -0.31; Zn 1.70 1.61 0.59; W -0.62 -2.46 -0.86; O 2.54 0.54 -1.04; Zn 1.40 -1.15 2.27; O -1.92 -2.19 0.43; Zn -2.09 0.82 -1.93; Zn 1.65 1.58 -2.35", "imaginary_wavenumber_cm⁻¹": 1162}, "end": {"hydrogen_is": "a hydroxyl", "hydrogen": [{"nearest_O_Å": 0.978, "next_O_Å": 1.87, "between_those_O_Å": 2.75, "nearest_O's_metals": "Zn at 2.09 Å (4 O), Zn at 2.10 Å (5 O), In at 2.21 Å (5 O)", "Bader_charge_e": 0.6}]}, "end_over_the_start_eV": {"r²SCAN": 0.73, "HSE06": 0.9, "DD-PBE0": 0.9, "HISS": 1.16, "HSE06, relaxed": 0.91}, "barrier_eV": {"r²SCAN": 1.49, "HSE06": 1.65, "DD-PBE0": 1.66, "HISS": 2.01, "HSE06, relaxed": 1.67}, "barrier's_range_across_methods": {"eV": 0.52, "percent_of_their_mean": 31}, "zero-point_change_eV": -0.16, "other_saddles_that_slow_it": [{"over_r²SCAN's_highest_eV": {"r²SCAN": 0.0, "HSE06": -0.14, "DD-PBE0": -0.15, "HISS": -0.42}, "imaginary_wavenumber_cm⁻¹": 206, "zero-point_change_eV": 0.02, "prefactor_THz": {"100 °C": 1.2, "250 °C": 1.4, "400 °C": 1.5}}], "rates": {"100 °C": {"prefactor_THz": 2700.0, "log10_of_the_rate_per_second": {"r²SCAN": -8.0, "HSE06": -8.3, "DD-PBE0": -8.3, "HISS": -11.7, "HSE06, relaxed": -8.5}, "range_in_decades": 3.7, "H's_rate_over_D's": 1.1}, "250 °C": {"prefactor_THz": 510.0, "log10_of_the_rate_per_second": {"r²SCAN": -2.1, "HSE06": -2.4, "DD-PBE0": -2.4, "HISS": -4.7, "HSE06, relaxed": -2.5}, "range_in_decades": 2.5, "H's_rate_over_D's": 1.2}, "400 °C": {"prefactor_THz": 230.0, "log10_of_the_rate_per_second": {"r²SCAN": 1.1, "HSE06": 0.8, "DD-PBE0": 0.8, "HISS": -0.7, "HSE06, relaxed": 0.8}, "range_in_decades": 1.8, "H's_rate_over_D's": 1.2}}, "notes": ["Its rates, and H's over D's (in r²SCAN), count the other saddle given too, while the barrier and the prefactor beside them are those of r²SCAN's highest alone. A height over it is from single points at both saddles, as the search left them, with spin tested only at a narrow gap. Relaxed HSE06 takes HSE06's."]}]}, {"charge": "−1", "start": {"hydrogen_is": "H on metal", "hydrogen": [{"nearest_O_Å": 2.74, "its_metals": "Zn at 1.68 Å (3 O), In at 1.93 Å (4 O)", "Bader_charge_e": -0.45}]}, "search": "22 relaxations at neighbouring places, 16 NEBs and 15 saddles", "hops": [{"hop": "from H on metal to a hydroxyl", "saddles_on_the_way": 1, "H_moves_Å": [2.47], "film's_change": {"furthest_move": "In by 0.29 Å"}, "saddle": {"its_unstable_mode_moves_most": "H", "hydrogen": [{"nearest_O_Å": 1.377, "next_O_Å": 2.44, "between_those_O_Å": 2.46, "nearest_O's_metals": "W at 1.99 Å (5 O), Zn at 2.05 Å (5 O), In at 2.23 Å (6 O)", "its_metals": "Zn at 1.82 Å (3 O), In at 2.07 Å (4 O)", "Bader_charge_e": -0.01}], "atoms_within_3.5_Å_of_the_moving_H_xyz": "H 0.00 0.00 0.00; O -0.22 -1.29 -0.42; Zn -0.08 1.49 -1.04; In 0.55 0.96 1.76; O 1.09 -1.43 1.65; W 1.59 -2.04 -0.01; O -2.54 -0.54 0.80; O -2.08 1.69 -0.69; Zn -1.54 -2.36 0.72; O -0.05 0.67 -2.85; In -0.40 -1.37 -2.64; O 1.60 -1.93 -1.94; O -0.73 2.68 1.80; O 3.19 -1.32 0.12", "imaginary_wavenumber_cm⁻¹": 1209}, "end": {"hydrogen_is": "a hydroxyl", "hydrogen": [{"nearest_O_Å": 0.976, "next_O_Å": 1.89, "between_those_O_Å": 2.58, "nearest_O's_metals": "Zn at 2.10 Å (5 O), W at 2.11 Å (5 O), In at 2.22 Å (6 O)", "Bader_charge_e": 0.6}], "trapped_electrons": {"of_the_highest_filled_level": "In with 4 O has 21% (and gains 0.66 e), Zn with 3 O has 19% (and gains 0.46 e)", "closest_of_those_metals": "In–Zn at 2.74 Å, against 3.28 in the perfect film"}}, "end_over_the_start_eV": {"r²SCAN": 0.45, "HSE06": 0.4, "DD-PBE0": 0.4, "HISS": 0.6, "HSE06, relaxed": 0.39}, "barrier_eV": {"r²SCAN": 1.09, "HSE06": 1.12, "DD-PBE0": 1.13, "HISS": 1.33, "HSE06, relaxed": 1.09}, "barrier's_range_across_methods": {"eV": 0.24, "percent_of_their_mean": 21}, "zero-point_change_eV": -0.07, "rates": {"100 °C": {"prefactor_THz": 520.0, "log10_of_the_rate_per_second": {"r²SCAN": 0.0, "HSE06": -0.4, "DD-PBE0": -0.5, "HISS": -3.3, "HSE06, relaxed": 0.0}, "range_in_decades": 3.3, "H's_rate_over_D's": 3.3}, "250 °C": {"prefactor_THz": 200.0, "log10_of_the_rate_per_second": {"r²SCAN": 3.8, "HSE06": 3.5, "DD-PBE0": 3.4, "HISS": 1.5, "HSE06, relaxed": 3.8}, "range_in_decades": 2.3, "H's_rate_over_D's": 2.0}, "400 °C": {"prefactor_THz": 140.0, "log10_of_the_rate_per_second": {"r²SCAN": 6.0, "HSE06": 5.8, "DD-PBE0": 5.7, "HISS": 4.2, "HSE06, relaxed": 6.0}, "range_in_decades": 1.8, "H's_rate_over_D's": 1.7}}}, {"hop": "H moves among the metals", "saddles_on_the_way": 2, "H_moves_Å": [3.55], "film's_change": {"furthest_move": "O by 2.08 Å", "move_over_0.5_Å": "3 O and 1 Zn", "bonds_broken": "1 In–O and 3 Zn–O", "bonds_made": "1 In–O and 3 Zn–O"}, "saddle": {"its_unstable_mode_moves_most": "H", "hydrogen": [{"nearest_O_Å": 2.382, "its_metals": "Zn at 1.63 Å (4 O), In at 2.16 Å (5 O)", "Bader_charge_e": -0.41}], "atoms_within_3.5_Å_of_the_moving_H_xyz": "H 0.00 0.00 0.00; Zn 0.50 1.46 0.52; In 1.38 -0.56 -1.56; Zn -2.13 0.70 0.43; O -0.90 1.90 -1.12; O 1.45 0.38 2.01; O 1.41 -2.13 -0.19; O -0.51 -1.11 -2.28; O -2.22 -0.57 1.87; O -1.73 -2.42 0.09; In 1.99 -1.67 1.75; O 1.98 2.43 -0.52; In -1.68 0.57 -2.67; O -0.06 -2.25 2.50; O -3.27 0.03 -1.06; O 0.21 3.03 1.62", "imaginary_wavenumber_cm⁻¹": 229}, "end": {"hydrogen_is": "H on metal", "hydrogen": [{"nearest_O_Å": 2.42, "its_metals": "Zn at 1.62 Å (4 O), In at 1.85 Å (5 O)", "Bader_charge_e": -0.42}]}, "end_over_the_start_eV": {"r²SCAN": 0.76, "HSE06": 0.79, "DD-PBE0": 0.79, "HISS": 0.92, "HSE06, relaxed": 0.78}, "barrier_eV": {"r²SCAN": 1.1, "HSE06": 1.19, "DD-PBE0": 1.19, "HISS": 1.44, "HSE06, relaxed": 1.18}, "barrier's_range_across_methods": {"eV": 0.35, "percent_of_their_mean": 28}, "zero-point_change_eV": -0.06, "rates": {"100 °C": {"prefactor_THz": 39.0, "log10_of_the_rate_per_second": {"r²SCAN": -1.2, "HSE06": -2.4, "DD-PBE0": -2.5, "HISS": -5.9, "HSE06, relaxed": -2.3}, "range_in_decades": 4.7, "H's_rate_over_D's": 1.2}, "250 °C": {"prefactor_THz": 32.0, "log10_of_the_rate_per_second": {"r²SCAN": 2.9, "HSE06": 2.1, "DD-PBE0": 2.0, "HISS": -0.4, "HSE06, relaxed": 2.2}, "range_in_decades": 3.3, "H's_rate_over_D's": 1.2}, "400 °C": {"prefactor_THz": 29.0, "log10_of_the_rate_per_second": {"r²SCAN": 5.3, "HSE06": 4.6, "DD-PBE0": 4.5, "HISS": 2.7, "HSE06, relaxed": 4.7}, "range_in_decades": 2.6, "H's_rate_over_D's": 1.2}}}]}], "note_on_the_runs": "A run of rough relaxations has up to four, with the time of all and the steps of the longest.", "run_times": ["rough r²SCAN relaxations of a search, in our DFT code, 16 runs (156 atoms): 226 to 1,224 s each on 4 vCPUs (AMD EPYC, Intel Xeon).", "rough r²SCAN bands, with their saddles and descents, in our DFT code, 48 runs (156 atoms): 194 to 9,097 s each on 4 vCPUs (AMD EPYC, Intel Xeon).", "r²SCAN saddle search and single point, in our DFT code, 5 runs (156 atoms): 292 to 983 s each on 8 vCPUs (AMD EPYC, Intel Xeon).", "single points in HSE06, DD-PBE0, HISS, with the search for lower states, in our DFT code, 10 runs (156 atoms): 47 to 72 s each on one H100.", "HSE06 saddle search and single point, in our DFT code, 5 runs (156 atoms): 35 to 45 s each on one H100.", "r²SCAN relaxation and single point, in our DFT code, 5 runs (156 atoms): 276 to 633 s each on 8 vCPUs (AMD EPYC, Intel Xeon).", "HSE06 relaxation and single point, in our DFT code, 5 runs (156 atoms): 25 to 39 s each on one H100.", "the whole cell's rough r²SCAN force constants, by finite differences, in our DFT code, 8 runs (156 atoms): 172 to 267 s each on one H100.", "single points in r²SCAN, HSE06, DD-PBE0, HISS, with the search for lower states, in our DFT code, 3 runs (156 atoms): 45 to 47 s each on one H100."]}